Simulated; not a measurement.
{"formula": "RhPtGa3", "space_group": "Immm", "property": "relaxed structure and formation energy", "method": {"name": "r²SCAN", "program": "our DFT code", "known_error": "On alloys and other crystals with few anions or none in our tests, it missed measured formation enthalpies by 0.05 eV per atom and volumes by 1.5% on average. Its competing phases and elements may have used any of our builds. Put on one zero, their energies agreed within 0.13 meV per atom in nine of ten, but about one magnetic run in fifty ended in another state."}, "notes": ["A learned potential took the relaxation's first steps, and DFT finished it. No distortion of lower symmetry was looked for, except any that an order of spins or orbitals brings, so the crystal may be unstable against one.", "The values with spin–orbit coupling rest on a further run, with no atom moved. All the others leave it out. In our tests on six compounds, our DFT code and VASP differed by 0.01 eV per atom on average in the coupling's effect on the formation energy.", "The hull is built from a list of measured and predicted phases of these elements, in the same method. Most of those were relaxed by a learned potential and then loosely by DFT, which in a few left the potential's cell as it was.", "In our tests the cohesive energies of 22 transition metals missed by 0.4 eV per atom on average, and a compound carries its elements' errors in proportion.", "The states at the Fermi level are averaged over about 0.1 eV.", "A label such as Ga1 counts that element's sites, in the structure's order.", "The formation energy is relative to fcc Rh, fcc Pt and α-Ga.", "Our list of phases has no other structure of this formula, so none was compared."], "structure": {"cell": {"a": 3.79, "b": 7.129, "c": 11.598}, "sites": [["Rh", "4i", 0, 0, 0.2273], ["Pt", "4g", 0, 0.1934, 0], ["Ga", "4j", 0.5, 0, 0.3812], ["Ga", "8l", 0, 0.2899, 0.3538]], "relaxed_in": "r²SCAN", "before_relaxation": {"source": "a calculated one from the Alexandria database", "space_group": "Immm", "cell": {"a": 3.778, "b": 7.304, "c": 11.717}, "sites": [["Rh", "4i", 0, 0, 0.2279], ["Pt", "4g", 0, 0.1897, 0], ["Ga", "4j", 0.5, 0, 0.3842], ["Ga", "8l", 0, 0.2897, 0.3514]]}}, "values": {"formation_energy_eV_per_atom": -0.582, "energy_above_hull_meV_per_atom": 88, "cohesive_energy_eV_per_atom": 4.51, "band_gap_eV": 0.0, "states_at_fermi_level_per_eV_per_atom": 0.3, "unenhanced_sommerfeld_coefficient_mJ_per_K2_per_mol_of_atoms": 0.71, "density_g_per_cm3": 10.75, "volume_Å3_per_atom": 15.67, "magnetic_order": "none", "formation_energy_with_spin_orbit_eV_per_atom": -0.57, "band_gap_with_spin_orbit_eV": 0.0, "states_at_fermi_level_with_spin_orbit_per_eV_per_atom": 0.3, "dimensions_of_bonding": 3, "is_polar": false, "nearest_neighbours_Å": {"Rh–Ga": 2.53, "Pt–Ga": 2.55}, "neighbours": {"Rh": "8 Ga (2 at 2.53, 4 at 2.59 and 2 at 2.60 Å) and 2 Pt at 2.97 Å", "Pt": "6 Ga (4 at 2.55 and 2 at 2.58 Å), 1 Pt at 2.76 Å and 2 Rh at 2.97 Å", "Ga1": "2 Pt at 2.58 Å, 2 Rh at 2.60 Å and 7 Ga (1 at 2.75, 4 at 2.82 and 2 at 3.11 Å)", "Ga2": "3 Rh (1 at 2.53 and 2 at 2.59 Å), 2 Pt at 2.55 Å and 6 Ga at 2.82 to 3.12 Å"}, "shortest_distances_of_other_pairs_Å": {"Rh–Rh": 3.79}, "lowest_mixture_of_other_formulas": [{"formula": "PtGa2", "space_group": "Fm-3m", "share_of_atoms": 0.6, "formation_energy_eV_per_atom": -0.63, "structure_is_from": "the Materials Project"}, {"formula": "RhGa", "space_group": "Pm-3m", "share_of_atoms": 0.4, "formation_energy_eV_per_atom": -0.727, "structure_is_from": "the Materials Project"}], "energy_above_that_mixture_meV_per_atom": 88}, "notes_on_the_results": {"notes": ["No lower state came from starting with parallel or opposed spins."]}, "run_times": {"relaxation_and_ground_state": ["The learned potential PET-MAD, first guess at the structure, which DFT may not use (10 atoms): 17 s on 4 vCPUs (AMD EPYC).", "Our DFT code, r²SCAN single point, 8 runs (10 atoms): from 10 s (225 k-points, light settings) to 27 s (225 k-points, spin-polarised, light settings) on 4 vCPUs, summing to 2.3 min.", "Our DFT code, r²SCAN single point, 4 runs (20 atoms, 144 k-points, spin-polarised, light settings): 15 to 17 s each on 16 vCPUs (AMD EPYC), summing to 64 s.", "Our DFT code, r²SCAN relaxation, 2 runs (10 atoms): 11 s (288 k-points, 5 steps) and 15 s (540 k-points, 6 steps) on 16 vCPUs (AMD EPYC).", "Our DFT code, r²SCAN single point with band energies (10 atoms, 288 k-points, bands at 233 k-points): 11 s on 16 vCPUs (AMD EPYC).", "Our DFT code, r²SCAN single point with density of states (10 atoms, 135 k-points, 1,080-point k-mesh for the density of states): 9 s on 16 vCPUs (AMD EPYC).", "Our DFT code, r²SCAN+SOC single point with density of states (10 atoms, 135 k-points, 1,080-point k-mesh for the density of states): 25 s on 16 vCPUs (AMD EPYC).", "Together these used 46 vCPU-minutes."]}}